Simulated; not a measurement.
{"formula": "RbK2GaSb2", "space_group": "Ibam", "property": "electric field gradients and quadrupole couplings", "method": {"name": "r²SCAN+rVV10", "program": "dft", "known_error": "In our tests on 74 crystals, 83 quadrupole couplings of various elements lay typically 10% from the measured ones, and within 25% four times in five, though small ones can be far off."}, "notes": ["The gradients are for atoms at rest. Vzz is the tensor's principal value of largest size. A coupling is the size of eQVzz/h, for the isotope's tabulated quadrupole moment Q (Stone, IAEA, INDC(NDS)-0833, 2021).", "Spin–orbit coupling is left out, which can move the gradients at and beside Sb. In our tests it moved some heavy elements' by next to nothing, and Bi's in Bi₂Se₃ by over half.", "The remaining notes are on the crystal's structure and ground state.", "Without spin–orbit coupling, a narrow gap in r²SCAN+rVV10 of a compound of Sb, Te, Hg or Tl can be too wide as well as too narrow."], "values": {"sites": {"Rb": {"Vzz_1e21_V_per_m2": -7.75, "asymmetry": 0.22, "isotope": "87Rb", "quadrupole_coupling_size_MHz": 25.0, "highest_NQR_line_MHz": 12.6}, "K": {"Vzz_1e21_V_per_m2": -2.49, "asymmetry": 0.27, "isotope": "39K", "quadrupole_coupling_size_MHz": 3.63, "highest_NQR_line_MHz": 1.84}, "Ga": {"Vzz_1e21_V_per_m2": 0.95, "asymmetry": 0.39, "isotope": "69Ga", "quadrupole_coupling_size_MHz": 3.93, "highest_NQR_line_MHz": 2.02}, "Sb": {"Vzz_1e21_V_per_m2": -23.3, "asymmetry": 0.52, "Vzz_axis": "at 89° to its shortest bond (to Ga)", "isotope": "121Sb", "quadrupole_coupling_size_MHz": 306, "highest_NQR_line_MHz": 87.8}}}, "structure": {"cell": {"a": 9.007, "b": 14.138, "c": 7.271}, "sites": [["Rb", "4a", 0, 0, 0.25], ["K", "8j", 0.1781, 0.3244, 0], ["Ga", "4b", 0.5, 0, 0.25], ["Sb", "8j", 0.177, 0.5924, 0]], "relaxed_in": "r²SCAN+rVV10", "starting_structure": "a calculated one from the Open Quantum Materials Database"}, "ground_state": {"method": "r²SCAN+rVV10", "program": "dft", "energy_above_hull_meV_per_atom": 29, "magnetic_order": "none"}, "notes_on_the_results": {"notes": ["By Löwdin's projections, Sb's p orbital along the axis of Vzz holds 1.66 electrons, and the two across it 1.26 each on average. These counts move charge from anions to cations, so they compare only between sites with like neighbours, and to about 0.03 electron. In our tests such counts followed large changes of a gradient, but not always those of about 10%."]}, "run_times": {"this_property": ["r²SCAN+rVV10 single point with electric field gradients (12 atoms, 96 k-points): 36 s on 4 vCPUs (Intel Xeon).", "r²SCAN+rVV10 single point (12 atoms, 96 k-points): 51 s on 4 vCPUs (Intel Xeon).", "Together these used 5.8 vCPU-minutes."]}}